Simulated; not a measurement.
{"formula": "MnZn", "space_group": "Pm-3m", "property": "vacancy", "of": {"defect": "Zn vacancy", "charge": 0}, "method": {"name": "r²SCAN supercell, relaxed in a fixed cell", "program": "dft", "known_error": "In 25 pure metals the vacancy's energy was 0.3 eV from the measured one on average and up to 1.1 eV off; no alloy or metallic compound was checked, and of magnetic compounds only two oxides, whose O vacancies were 0.3 and 0.9 eV too high."}, "notes": ["It is in an antiferromagnetic supercell of 64 atoms that repeats every 10.5 Å.", "In the compound the chemical potential of Zn is at most its element's, and wherever it is lower, the vacancy costs less by as much.", "The remaining notes are on the crystal's structure and ground state.", "r²SCAN can give a metal moments that are too large, or that the real one lacks, and can choose the wrong order.", "r²SCAN's large moments on Mn made several metals' volumes over 5% too large in our tests."], "values": {"formation_energy_with_its_atom_put_in_its_element_eV": 1.2, "the_same_with_no_atom_moved_eV": 1.33, "element_as": "hcp Zn (space group P6_3/mmc)", "change_of_net_moment_muB": 0.0}, "structure": {"cell": {"a": 3.043}, "sites": [["Mn", "1a", 0, 0, 0], ["Zn", "1b", 0.5, 0.5, 0.5]], "relaxed_in": "r²SCAN", "starting_structure": "a measured one from the Crystallography Open Database"}, "ground_state": {"method": "r²SCAN", "program": "dft", "energy_above_hull_meV_per_atom": 0, "magnetic_order": "antiferromagnetic"}, "notes_on_the_results": {"notes": ["Relaxing moves the nearest atoms: 8 Mn by 0.10 Å inwards; 6 Zn by 0.03 Å outwards.", "A learned potential (PET-OMat) gave DFT its first guess. It also pushed the atoms around this vacancy to look for other minima, and the lowest that it reached in that way led DFT to the same energy as another starting structure."]}, "run_times": {"this_property": ["The learned potential PET-OMat, relaxations of a supercell with a vacancy (63 atoms, 1 defect position): 29 s on 16 vCPUs (AMD EPYC).", "r²SCAN relaxation in a fixed cell, 3 runs (3×3×3 k-mesh, spin-polarised): from 73 s (63 atoms, 4 steps) to 1.8 min (63 atoms, 9 steps) on 16 vCPUs (Intel Xeon), summing to 4.4 min.", "r²SCAN single point, 2 runs (4 atoms, spin-polarised): 5 s (432 k-points) and 12 s (3,456 k-points) on 4 vCPUs (Intel Xeon).", "r²SCAN single point, 2 runs (63 atoms, spin-polarised): 38 s (3×3×3 k-mesh) and 2.6 min (6×6×6 k-mesh) on 16 vCPUs (Intel Xeon).", "Together these used 2.2 vCPU-hours.", "Its runs, timed or not, include those on the perfect crystal, but not any shared ones behind its element's energy."]}}